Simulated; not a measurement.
{"formula": "Rb3LiU2S6", "space_group": "C2/m", "property": "relaxed structure and formation energy", "method": {"name": "r²SCAN+rVV10", "program": "dft", "known_error": "On compounds of Pa to Cm in our tests, with or without rVV10, it missed over 50 measured formation enthalpies by 0.07 to 0.08 eV per atom and 147 volumes by 2.2% on average. Its competing phases and elements may have used any of our builds. Put on one zero, their energies agreed within 0.13 meV per atom in nine of ten, but about one magnetic run in fifty ended in another state."}, "notes": ["A learned potential took the relaxation's first steps, and DFT finished it. No distortion of lower symmetry was looked for, except any that an order of spins or orbitals brings, so the crystal may be unstable against one.", "The values with spin–orbit coupling rest on a further run, with no atom moved and the spins started along c. All the others leave it out. With Pa to Cm we haven't tested the coupling's effect on the formation energy against measurement, and it can differ much between functionals and between programs.", "The hull is built from a list of measured and predicted phases of these elements, in the same method. Most of those were relaxed by a learned potential and then loosely by DFT, which in a few left the potential's cell as it was.", "In our tests the cohesive energies of Th to Cm missed by up to 1 eV per atom.", "A label such as Rb1 counts that element's sites, in the structure's order.", "The formation energy is relative to bcc Rb, bcc Li, α-U and orthorhombic S₈.", "Our list of phases has no other structure of this formula, so none was compared.", "A partly filled 5f shell has several states in r²SCAN, and a calculation can end in one that is up to 0.1 eV per atom above the lowest, with another gap and another ranking of the magnetic orders.", "The moments on uranium are the spins alone, without the orbital moment, which opposes the spin and is usually as large or larger. The real moments on uranium, and their order, may be quite different, or they may vanish.", "Uranium has no stable isotope, so this crystal is radioactive.", "Its two gaps alone don't show whether spin–orbit coupling has inverted the bands.", "r²SCAN+rVV10 can give a metal moments that are too large, or that the real one lacks, and can choose the wrong order."], "caution": "Some of these results are doubtful; see the notes after them.", "structure": {"cell": {"a": 7.032, "b": 12.192, "c": 7.912, "beta": 106.99}, "sites": [["Rb", "2a", 0, 0, 0], ["Rb", "4g", 0, 0.3425, 0], ["Li", "2d", 0, 0.5, 0.5], ["U", "4h", 0, 0.1672, 0.5], ["S", "4i", 0.2158, 0, 0.6889], ["S", "8j", 0.2399, 0.3244, 0.6949]], "relaxed_in": "r²SCAN+rVV10", "before_relaxation": {"source": "a calculated one from the Alexandria database", "space_group": "C2/m", "cell": {"a": 7.08, "b": 12.276, "c": 7.979, "beta": 107.04}, "sites": [["Rb", "2a", 0, 0, 0], ["Rb", "4g", 0, 0.3407, 0], ["Li", "2d", 0, 0.5, 0.5], ["U", "4h", 0, 0.1671, 0.5], ["S", "4i", 0.2141, 0, 0.6869], ["S", "8j", 0.2388, 0.3245, 0.691]]}}, "values": {"formation_energy_eV_per_atom": -1.704, "energy_above_hull_meV_per_atom": 10, "cohesive_energy_eV_per_atom": 4.59, "band_gap_eV": 0.0, "states_at_fermi_level_per_eV_per_atom": 0.18, "unenhanced_sommerfeld_coefficient_mJ_per_K2_per_mol_of_atoms": 0.41, "density_g_per_cm3": 4.77, "volume_Å3_per_atom": 27.03, "magnetic_order": "ferromagnetic", "kind_of_order_is_decided_in_this_method": false, "net_moment_μB_per_formula_unit": 4.0, "formation_energy_with_spin_orbit_eV_per_atom": -1.709, "band_gap_with_spin_orbit_eV": 0.13, "dimensions_of_bonding": 3, "is_polar": false, "nearest_neighbours_Å": {"U–S": 2.71, "Li–S": 2.82, "Rb–S": 3.25}, "neighbours": {"Rb1": "6 S (2 at 3.25 and 4 at 3.34 Å) [RbS₆ octahedron, angles 74 to 106°]", "Rb2": "6 S (2 at 3.28, 2 at 3.30 and 2 at 3.33 Å) [RbS₆ octahedron, angles 74 to 109°]", "Li": "6 S (2 at 2.82 and 4 at 2.88 Å) [LiS₆ octahedron, angles 84 to 96°]", "U": "6 S (2 at 2.71 and 4 at 2.72 Å) [US₆ octahedron, angles 83 to 94°]", "S1": "2 U at 2.71 Å, 1 Li at 2.82 Å and 3 Rb (1 at 3.25 and 2 at 3.30 Å)", "S2": "2 U at 2.72 Å, 1 Li at 2.88 Å and 3 Rb (1 at 3.28, 1 at 3.33 and 1 at 3.34 Å)"}, "shortest_distances_of_other_pairs_Å": {"Rb–Rb": 3.84}, "lowest_mixture_of_other_formulas": [{"formula": "Rb2US3", "space_group": "C2/m", "share_of_atoms": 0.5, "formation_energy_eV_per_atom": -1.705, "structure_is_by_analogy": true}, {"formula": "RbLiUS3", "space_group": "Cmcm", "share_of_atoms": 0.5, "formation_energy_eV_per_atom": -1.723, "structure_is_from": "OQMD"}], "energy_above_that_mixture_meV_per_atom": 10}, "notes_on_the_results": {"notes": ["The states at the Fermi level are averaged over about 0.1 eV. Its bands overlap so little that this average may be what gives it most of them, so they and the Sommerfeld coefficient are only rough.", "Through its 6 S, Li shares edges with 6 U. Through its 6 S, U shares edges with 3 Li and 3 U. That count leaves out Rb.", "The magnetic order is undecided, since the lowest states are too close to rank with confidence.", "Any gap is under 0.05 eV, as the valence and conduction bands touch or nearly do. r²SCAN puts the filled 5f levels of uranium too high and the empty ones too low, which can close a gap, and then makes its magnetic order unreliable.", "Its bands, in r²SCAN+rVV10, touch or overlap only slightly, and that functional can close a real gap."]}, "run_times": {"relaxation_and_ground_state": ["The learned potential PET-OMat, first guess at the structure, which DFT may not use (12 atoms): 7 s on 4 vCPUs (AMD EPYC).", "r²SCAN+rVV10 single point (12 atoms, 30 k-points, spin-polarised): 22 s on 4 vCPUs (Intel Xeon).", "r²SCAN+rVV10 single point, 19 runs: from 10 s (12 atoms, 100 k-points, light settings) to 77 s (48 atoms, 40 k-points, spin-polarised, light settings) on 16 vCPUs (Intel Xeon), summing to 9.5 min.", "r²SCAN+rVV10 relaxation, 6 runs (spin-polarised): from 2.9 min (12 atoms, 294 k-points, 2 steps) to 25 min (48 atoms, 16 k-points, 8 steps) on 16 vCPUs (Intel Xeon), summing to 67 min.", "r²SCAN+rVV10 single point with band energies, 4 runs (12 atoms, 384 k-points, spin-polarised): from 41 s (bands at 22 k-points) to 66 s (bands at 231 k-points) on 16 vCPUs (Intel Xeon), summing to 3.5 min.", "r²SCAN+rVV10 single point with density of states (12 atoms, 4×4×4 k-mesh, 8×8×8 k-mesh for the density of states, spin-polarised): 57 s on 16 vCPUs (Intel Xeon).", "r²SCAN+rVV10+SOC single point with density of states (12 atoms, 4×4×4 k-mesh, 8×8×8 k-mesh for the density of states): 6.7 min on 16 vCPUs (Intel Xeon).", "r²SCAN+rVV10+SOC single point with band energies, 2 runs (12 atoms, 4×4×4 k-mesh): 49 s (bands at 16 k-points) and 69 s (with a search for the band edges over many further k-points) on 16 vCPUs (Intel Xeon).", "Together these used 24 vCPU-hours."]}}